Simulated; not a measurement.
{"formula": "Zr2TiNi4Sb4", "space_group": "Pm", "property": "Bader charges", "method": {"name": "r²SCAN, with Bader's analysis of the density", "program": "our DFT code", "known_error": "In our tests on over 100 crystals, our DFT code's and VASP's mean charges of an element differed by 0.01 e in the median, and by about 0.3 e at most, in perchlorates, where our DFT code's match a calculation with all the electrons."}, "notes": ["Sites are numbered by element in the order of the structure's list, and are given only where an element's atoms differ by 0.05 e or more.", "A Bader charge is not an oxidation state: in a salt it's usually smaller, and in an alloy it also counts how the atoms share the space.", "Our own script averages the atoms' charges, and gives any maximum of the density on a bond between two like atoms of a non-metal or metalloid to those atoms.", "Electrons between the atoms, as in an electride, count as an atom's unless the density has a maximum there.", "The values leave out spin–orbit coupling."], "caution": "The crystal's structure or ground state is in some doubt; see the notes after the results.", "structure": {"cell": {"a": 6.664, "b": 4.106, "c": 7.356, "beta": 93.27}, "sites": [["Zr", "1a", 0, 0, 0], ["Zr", "1b", 0.0369, 0.5, 0.4019], ["Ti", "1a", 0.5342, 0, 0.9289], ["Ni", "1a", 0.3214, 0, 0.2805], ["Ni", "1a", 0.9055, 0, 0.6363], ["Ni", "1b", 0.134, 0.5, 0.7683], ["Ni", "1b", 0.7313, 0.5, 0.1179], ["Sb", "1a", 0.291, 0, 0.6153], ["Sb", "1a", 0.7115, 0, 0.3183], ["Sb", "1b", 0.3136, 0.5, 0.0903], ["Sb", "1b", 0.7492, 0.5, 0.7687]], "relaxed_in": "r²SCAN", "starting_structure": "a calculated one from the Open Quantum Materials Database"}, "values": {"mean_charges_e": {"Zr": 1.56, "Ti": 1.26, "Ni": -0.57, "Sb": -0.53}, "charges_of_unlike_sites_e": {"Zr1": 1.53, "Zr2": 1.59, "Ni1": -0.55, "Ni2": -0.49, "Ni3": -0.49, "Ni4": -0.75, "Sb1": -0.4, "Sb2": -0.46, "Sb3": -0.77, "Sb4": -0.47}, "mean_basin_volumes_Å3": {"Zr": 14.5, "Ti": 11.3, "Ni": 14.8, "Sb": 25.3}}, "ground_state": {"method": "r²SCAN", "program": "our DFT code", "energy_above_hull_meV_per_atom": 134, "magnetic_order": "antiferromagnetic", "kind_of_order_is_decided_in_this_method": false}, "notes_on_the_results": {"notes": ["The remaining notes are on the crystal's structure and ground state.", "The magnetic order is undecided, since the lowest states are too close to rank with confidence. DFT often gives a metal weak moments that the real one lacks, so this one's may not be real."]}, "run_times": {"this_property": ["Our DFT code, r²SCAN single point with Bader charges (22 atoms, 224 k-points, spin-polarised): 5.4 min on 16 vCPUs (Intel Xeon)."]}}